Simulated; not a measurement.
{"formula": "K2AmO3", "space_group": "C2/m", "property": "relaxed structure and formation energy", "method": {"name": "r²SCAN", "program": "dft", "known_error": "On compounds of Pa to Cm in our tests, with or without rVV10, it missed over 50 measured formation enthalpies by 0.07 to 0.08 eV per atom and 147 volumes by 2.2% on average."}, "notes": ["DFT took every step of the relaxation. No distortion of lower symmetry was looked for, except any that an order of spins or orbitals brings, so the crystal may be unstable against one.", "In our tests the cohesive energies of Th to Cm missed by up to 1 eV per atom.", "The density takes Am's mass number as 243.", "A label such as K1 counts that element's sites, in the structure's order.", "The formation energy is relative to bcc K, distorted double hcp Am (antiferromagnetic in r²SCAN, unlike the real metal) and O₂ molecules.", "A partly filled 5f shell has several states in r²SCAN, and a calculation can end in one that is up to 0.1 eV per atom above the lowest, with another gap and another ranking of the magnetic orders. In our tests against measurement, r²SCAN bound trivalent americium too weakly, by about 0.8 eV for each Am atom, and tetravalent by 0.4. So it can make americium divalent where it really isn't.", "The moments on americium are the spins alone, without the orbital moment, which opposes the spin and is usually as large or larger. The real moments on americium, and their order, may be quite different, or they may vanish.", "Americium has no stable isotope, so this crystal is radioactive.", "r²SCAN can choose the wrong magnetic order, or give one to a crystal that really has none."], "caution": "Some of these results are doubtful; see the notes after them.", "structure": {"cell": {"a": 6.203, "b": 10.723, "c": 6.516, "beta": 108.79}, "sites": [["K", "2a", 0, 0, 0], ["K", "2d", 0, 0.5, 0.5], ["K", "4g", 0, 0.3447, 0], ["Am", "4h", 0, 0.1667, 0.5], ["O", "4i", 0.1845, 0, 0.6935], ["O", "8j", 0.2355, 0.1905, 0.3068]], "relaxed_in": "r²SCAN", "before_relaxation": {"source": "a guess, made by putting other elements into another crystal's structure, with its cell estimated from like compounds, by learned potentials and a fit to DFT's volumes", "space_group": "C2/m", "cell": {"a": 6.142, "b": 10.604, "c": 6.49, "beta": 108.82}, "sites": [["K", "2a", 0, 0, 0], ["K", "2d", 0, 0.5, 0.5], ["K", "4g", 0, 0.3435, 0], ["Am", "4h", 0, 0.1673, 0.5], ["O", "4i", 0.1814, 0, 0.6944], ["O", "8j", 0.2402, 0.1931, 0.3047]]}}, "values": {"formation_energy_eV_per_atom": -2.335, "cohesive_energy_eV_per_atom": 4.42, "band_gap_eV": 0.54, "gap_is_direct": true, "least_direct_gap_eV": 0.54, "density_g_per_cm3": 5.98, "volume_Å3_per_atom": 17.1, "magnetic_order": "ferromagnetic", "kind_of_order_is_decided_in_this_method": false, "net_moment_μB_per_formula_unit": 5.0, "dimensions_of_bonding": 3, "is_polar": false, "nearest_neighbours_Å": {"Am–O": 2.23, "K–O": 2.6}, "neighbours": {"K1": "6 O (2 at 2.60 and 4 at 2.90 Å) [KO₆ octahedron, uneven bonds, angles 74 to 106°]", "K2": "6 O (2 at 2.65 and 4 at 2.67 Å) [KO₆ octahedron, angles 78 to 102°]", "K3": "6 O (2 at 2.64, 2 at 2.84 and 2 at 2.99 Å) [KO₆ octahedron, uneven bonds, angles 73 to 108°]", "Am": "6 O (2 at 2.23, 2 at 2.27 and 2 at 2.30 Å) [AmO₆ octahedron, angles 76 to 96°]", "O1": "2 Am at 2.27 Å (104° apart) and 4 K (1 at 2.60, 1 at 2.65 and 2 at 2.84 Å)", "O2": "2 Am at 2.23 and 2.30 Å (104° apart) and 4 K at 2.64 to 2.99 Å"}, "shortest_distances_of_other_pairs_Å": {"K–K": 3.33, "Am–Am": 3.57, "K–Am": 3.57}}, "notes_on_the_results": {"notes": ["Through its 6 O, Am shares edges with 3 Am. That count leaves out K.", "No energy above the hull was calculated in this method.", "The magnetic order is undecided, since the lowest states are too close to rank with confidence.", "An order of the f orbitals shifts atoms by up to 0.05 Å, which is averaged out in the structure that is given. Before that averaging, Am has 6 O at 2.18 to 2.37 Å.", "The band gap is direct, at the zone-boundary point k = (0, 1, 0). Both edges of the gap belong to the majority spin. r²SCAN puts the filled 5f levels of americium too high and the empty ones too low, so the real gap may be much wider than r²SCAN's, as it was by 1.5 to 2 eV in our tests of three dioxides. Here k is in the reciprocal axes of the conventional cell.", "The f electrons can settle in several states here, and a plain start needn't reach the lowest. So after a first relaxation and search of the magnetic orders, the DFT code searched for it, on coarse settings and with no symmetry imposed. The r²SCAN structure and order were then found again, starting from that search's orbitals, which may have less symmetry than the structure that is given. A lower state may still exist, as in a larger cell. Each search of the orbitals was also tried with a negligible U, of 10⁻⁶ eV, which can change where it ends. The crystal isn't compared with competing phases, since their orbitals weren't searched in that way. The ground state wasn't run with spin–orbit coupling, since such a run can't be started from chosen orbitals here."]}, "run_times": {"relaxation_and_ground_state": ["r²SCAN single point, 17 runs (spin-polarised): from 49 s (12 atoms, 45 k-points) to 13 min (48 atoms, 24 k-points, light settings) on 4 vCPUs (Intel Xeon), summing to 64 min.", "r²SCAN single point, 21 runs (spin-polarised): from 8 s (12 atoms, 160 k-points, light settings) to 2.2 min (48 atoms, 48 k-points, light settings) on 16 vCPUs, summing to 15 min.", "r²SCAN single point, 2 runs (12 atoms, spin-polarised): 51 s (45 k-points) and 2.3 min (100 k-points) on 8 vCPUs (Intel Xeon).", "r²SCAN relaxation, 2 runs (spin-polarised): 51 s (12 atoms, 192 k-points, 6 steps) and 7.2 min (24 atoms, 96 k-points, 2 steps) on 16 vCPUs.", "r²SCAN relaxation, 3 runs (12 atoms, spin-polarised): from 5.0 min (192 k-points, 2 steps) to 14 min (100 k-points, 17 steps) on 4 vCPUs (Intel Xeon), summing to 30 min.", "r²SCAN search for the lowest filling of the orbitals, 2 runs (12 atoms, 18 k-points, spin-polarised, light settings): 20 to 88 s each on 8 vCPUs (Intel Xeon).", "r²SCAN search for the lowest filling of the orbitals, 4 runs (spin-polarised, light settings): from 20 s (12 atoms, 18 k-points) to 67 s (24 atoms, 9 k-points) on 4 vCPUs (Intel Xeon), summing to 3.1 min.", "r²SCAN single point with band energies, 3 runs (12 atoms, 192 k-points, spin-polarised): from 5.6 min (bands at 193 k-points) to 6.6 min (bands at 28 k-points) on 4 vCPUs (Intel Xeon), summing to 18 min.", "Together these used 15 vCPU-hours."]}}